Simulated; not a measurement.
{"formula": "CoPS3", "space_group": "C2/m", "property": "relaxed structure and ground state", "method": {"name": "PBE0", "program": "dft", "in_general": "The crystal is relaxed with density functional theory in a plane-wave PAW code, using PBE0, a hybrid functional with a quarter of exact exchange, with spin. DFT starts from a learned potential's guess (PET-MAD or PET-OMat) where that lies near the starting structure, and from the starting structure too where the guess goes far. A few collinear magnetic orders are tried wherever a moment survives, and the relaxation keeps the starting symmetry unless such an order lowers it. All this is at 0 K, for perfectly ordered crystals, without zero-point energy, spin–orbit coupling, a Hubbard U or long-range dispersion forces. Here r²SCAN relaxes each crystal first and searches its magnetic orders. PBE0 then relaxes it again on a coarser k-mesh, and its energy is corrected to the usual mesh by the change that r²SCAN shows between the two. In HSE06, where we tested it, that leaves an error of about 2 meV per atom in an insulator, and up to 20 in a metal. Where both functionals give a crystal no moments and a gap of over 0.15 eV, and r²SCAN shows that the coarser mesh displaces its structure, that is corrected in the same way.", "caveats": ["The hcp Co that was compared keeps the crystal's symmetry. In our tests in HSE06, a state of its d orbitals with lower symmetry lay up to 0.11 eV per atom below that, though still above fcc Co."]}, "notes": ["The hcp Co that was compared keeps the crystal's symmetry. In our tests in HSE06, a state of its d orbitals with lower symmetry lay up to 0.11 eV per atom below that, though still above fcc Co."], "values": {"volume_Å3_per_atom": 21.92, "density_g_per_cm3": 2.82, "formation_energy_eV_per_atom": -0.539, "band_gap_eV": 3.64, "least_direct_gap_eV": 3.66, "magnetic_order": "antiferromagnetic", "net_spin_moment_μB_per_formula_unit": 0.0, "largest_atomic_spin_moment_μB": 2.61}, "structure": {"cell": {"a": 5.929, "b": 10.281, "c": 7.483, "beta": 106.01}, "sites": [["Co", "4g", 0, 0.167, 0], ["P", "4i", 0.4474, 0, 0.8498], ["S", "4i", 0.2425, 0, 0.2162], ["S", "8j", 0.2581, 0.1664, 0.7837]], "relaxed_in": "PBE0", "starting_structure": "a calculated one from the Materials Project", "before_relaxation": {"space_group": "C2/m", "cell": {"a": 5.77, "b": 9.993, "c": 6.86, "beta": 106.34}, "sites": [["Co", "4g", 0, 0.1667, 0], ["P", "4i", 0.4443, 0, 0.8357], ["S", "4i", 0.2189, 0, 0.2182], ["S", "8j", 0.25, 0.1773, 0.7826]]}}, "notes_on_the_results": {"notes": ["Relaxed CoPS₃: space group C2/m, 10 atoms in the primitive cell, 21.92 Å³ per atom, 2.82 g/cm³", "Neighbours: Co has 6 S at 2.52 Å [CoS₆ octahedron, angles 86 to 94°]. P has 3 S at 2.03 Å and 1 P at 2.16 Å. S1 has 1 P at 2.03 Å and 2 Co at 2.52 Å. S2 has 1 P at 2.03 Å and 2 Co at 2.52 Å. The shortest Co–Co distance is 3.42 Å.", "The strongest bonds, judged by their lengths, form layers, and the shortest contact between those is S–S at 4.50 Å.", "Formation energy: −0.539 eV per atom, from ferromagnetic fcc Co (space group Fm-3m; PBE0 puts this form 130 meV per atom lower than hcp Co), black P (space group Cmce; measured enthalpies usually start from red P or else from white P, which lies higher) and orthorhombic S₈ (space group Fddd).", "Magnetism: undecided, since PBE0 can't rank its best parallel and opposed orders. The results here are for the one that is antiferromagnetic, with no net moment. Spins are opposed in 1/3 of the Co–Co pairs at 3.43 Å. The moments within atomic spheres, whose radii are about 0.4 of each atom's shortest bond and so grow with it, are Co ±2.61, S2 ±0.05 μB. r²SCAN searched the magnetic orders from 24 collinear starts, and its best with opposed spins was then relaxed in PBE0, as were parallel spins. In PBE0 it lies 15.7 meV per Co below them, give or take 20 on these k-meshes, which is too little to rank them. The order that can't be ranked against this one has a net moment. So that difference isn't given as the energy between orders. In r²SCAN itself, the best order with opposed spins lies 36 meV per Co below parallel spins.", "r²SCAN had relaxed the crystal to 19.87 Å³ per atom.", "Band gap (PBE0): 3.64 eV, indirect. The least direct gap is 3.66 eV. That is in the zone of the magnetic cell, which is twice as large as the crystal's primitive cell and folds its bands. On this structure r²SCAN's gap is 0.94 eV, and its least direct gap is 0.97 eV."]}, "run_times": {"this_calculation": ["The learned potential PET-OMat, first guess at the structure, which DFT may not use (10 atoms): 9 s on 4 vCPUs (AMD EPYC).", "r²SCAN single point, 3 runs (10 atoms): from 11 s (180 k-points, light settings) to 20 s (48 k-points, spin-polarised) on 4 vCPUs (Intel Xeon), summing to 45 s.", "r²SCAN single point, 32 runs (spin-polarised): from 4 s (10 atoms, 180 k-points, light settings) to 17 s (20 atoms, 96 k-points) on 16 vCPUs, summing to 5.0 min.", "r²SCAN relaxation, 12 runs (spin-polarised): from 12 s (20 atoms, 50 k-points, 7 steps) to 58 s (20 atoms, 270 k-points, 5 steps) on 16 vCPUs, summing to 5.8 min.", "PBE0 single point, 3 runs (spin-polarised): from 33 s (20 atoms, 16 k-points) to 1.8 min (20 atoms, 32 k-points) on 16 vCPUs, summing to 3.3 min.", "PBEsol+U single point, 8 runs (spin-polarised): from 7 s to 13 s (both of those: 10 atoms, 18 k-points) on 4 vCPUs (Intel Xeon), summing to 79 s.", "PBEsol+U search for the lowest filling of the orbitals, 2 runs (spin-polarised, light settings): 42 s (20 atoms, 9 k-points) and 66 s (10 atoms, 18 k-points) on 4 vCPUs (Intel Xeon).", "PBE0 single point, 2 runs (spin-polarised): 1.8 min (10 atoms, 4×4×4 k-mesh) and 10 min (20 atoms, 32 k-points) on 16 vCPUs (AMD EPYC).", "PBE0 relaxation, 2 runs (20 atoms, spin-polarised): 66 s (30 k-points, 2 steps) and 7.4 min (32 k-points, 8 steps) on 16 vCPUs.", "PBE0 relaxation, 2 runs (10 atoms, spin-polarised): 2.4 min (45 k-points, 2 steps) and 25 min (4×4×4 k-mesh, 9 steps) on 16 vCPUs.", "r²SCAN single point with band energies, 2 runs (20 atoms, 96 k-points, spin-polarised): 16 s (bands at 27 k-points) and 30 s (bands at 105 k-points) on 16 vCPUs (AMD EPYC).", "PBE0 single point with band energies (20 atoms, 16 k-points, bands at 2 k-points, spin-polarised): 46 s on 16 vCPUs (AMD EPYC).", "Together these used 17 vCPU-hours."]}}